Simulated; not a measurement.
{"formula": "CrAs4", "space_group": "C2/c", "property": "relaxed structure and formation energy", "method": {"name": "r²SCAN", "program": "dft", "known_error": "On magnetic metals in our tests, it missed measured formation enthalpies by 0.08 eV per atom and volumes by 2% on average. Its competing phases and elements may have used any of our builds. Put on one zero, their energies agreed within 0.13 meV per atom in nine of ten, but about one magnetic run in fifty ended in another state."}, "notes": ["The hull is built from a list of measured and predicted phases of these elements, in the same method. Most of those were relaxed by a learned potential and then loosely by DFT, which in a few left the potential's cell as it was.", "In our tests the cohesive energies of 22 transition metals missed by 0.4 eV per atom on average, and a compound carries its elements' errors in proportion.", "The states at the Fermi level are averaged over about 0.1 eV.", "A label such as As1 counts that element's sites, in the structure's order.", "Our list of phases has no other structure of this formula, so none was compared.", "r²SCAN puts the magnetic metals Cr, Fe and Co too low in energy beside many of their compounds, so one that has been made can seem unstable, most of all where that element is among its competing phases. In our tests, the formation energies of CoSb, Co₂P, Zr₂Co, HfCo₂, FeGe, FeSi and Cr₃Si lay about 0.1 to 0.2 eV per atom above measured ones, but those of Pt's alloys with Cr or Fe (CrPt₃, FePt, FePt₃ and Fe₃Pt) lay about as far below.", "r²SCAN can give a metal moments that are too large, or that the real one lacks, and can choose the wrong order."], "caution": "Some of these results are doubtful; see the notes after them.", "structure": {"cell": {"a": 5.609, "b": 11.683, "c": 6.691, "beta": 113.17}, "sites": [["Cr", "4e", 0, 0.0773, 0.25], ["As", "8f", 0.2319, 0.2672, 0.8142], ["As", "8f", 0.24, 0.4294, 0.3377]], "relaxed_in": "r²SCAN", "before_relaxation": {"source": "a calculated one from the Alexandria database", "space_group": "C2/c", "cell": {"a": 5.682, "b": 11.561, "c": 6.135, "beta": 110.09}, "sites": [["Cr", "4e", 0, 0.0574, 0.25], ["As", "8f", 0.2304, 0.2875, 0.806], ["As", "8f", 0.2379, 0.4151, 0.3336]]}}, "values": {"formation_energy_eV_per_atom": -0.107, "energy_above_hull_meV_per_atom": 59, "cohesive_energy_eV_per_atom": 3.1, "band_gap_eV": 0.0, "states_at_fermi_level_per_eV_per_atom": 0.37, "unenhanced_sommerfeld_coefficient_mJ_per_K2_per_mol_of_atoms": 0.87, "density_g_per_cm3": 5.79, "volume_Å3_per_atom": 20.16, "magnetic_order": "antiferromagnetic", "kind_of_order_is_decided_in_this_method": true, "net_moment_μB_per_formula_unit": 0.0, "dimensions_of_bonding": 3, "is_polar": false, "nearest_neighbours_Å": {"As–As": 2.4, "Cr–As": 2.48}, "neighbours": {"Cr": "6 As (2 at 2.48, 2 at 2.50 and 2 at 2.56 Å) [CrAs₆ octahedron, angles 82 to 95°]", "As1": "3 As (1 at 2.40, 1 at 2.45 and 1 at 2.54 Å) and 1 Cr at 2.50 Å", "As2": "2 Cr at 2.48 and 2.56 Å and 2 As at 2.48 and 2.54 Å"}, "shortest_distances_of_other_pairs_Å": {"Cr–Cr": 3.8}, "lowest_mixture_of_other_formulas": [{"formula": "CrAs2", "space_group": "Pnnm", "share_of_atoms": 0.6, "formation_energy_eV_per_atom": -0.276, "structure_is_by_analogy": true}, {"formula": "As", "share_of_atoms": 0.4}], "energy_above_that_mixture_meV_per_atom": 59}, "notes_on_the_results": {"notes": ["DFT reaches this structure both by itself and after a learned potential has taken the relaxation's first steps. No distortion of lower symmetry was looked for, except any that an order of spins or orbitals brings, so the crystal may be unstable against one.", "Through its 6 As, Cr shares edges with 2 Cr.", "The formation energy is relative to antiferromagnetic bcc Cr and black As (not its usual form).", "The relaxed crystal is itself among the listed phases, one built by analogy with a form of CrP₄.", "Against the structure on which the magnetic orders were first compared, the lowest one's relaxation strains the crystal by up to 1.2%."]}, "run_times": {"relaxation_and_ground_state": ["The learned potential PET-OMat, first guess at the structure, which DFT may not use (10 atoms): 8 s on 4 vCPUs (Intel Xeon).", "r²SCAN single point, 3 runs (10 atoms): from 16 s (48 k-points, spin-polarised) to 26 s (240 k-points, light settings) on 4 vCPUs (Intel Xeon), summing to 66 s.", "r²SCAN single point, 22 runs (spin-polarised): from 8 s (10 atoms, 240 k-points, light settings) to 48 s (20 atoms, 300 k-points) on 16 vCPUs, summing to 6.7 min.", "r²SCAN relaxation, 5 runs (spin-polarised): from 8 s (10 atoms, 80 k-points, 2 steps) to 53 s (20 atoms, 120 k-points, 7 steps) on 16 vCPUs, summing to 2.5 min.", "r²SCAN single point with band energies (20 atoms, 300 k-points, bands at 346 k-points, spin-polarised): 4.5 min on 16 vCPUs (Intel Xeon).", "Together these used 3.8 vCPU-hours."]}}